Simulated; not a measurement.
{"formula": "Na", "space_group": "P6_3/mmc", "property": "optical response and colour of a metal", "method": {"name": "r²SCAN", "program": "dft", "known_error": "In our tests on 21 metals, its reflectance near 633 nm missed the measured one by 4 percentage points in the median, but by 19 to 28 in copper, TiN and AuAl₂, and in an earlier test by 38 in VN."}, "notes": ["The spectrum is that of independent particles, without local fields or spin–orbit coupling. The free electrons' damping isn't calculated, but taken as 0.1 eV. The transitions between bands are smeared by 0.1 eV, and their lifetimes, which would smooth peaks and dips, are left out.", "A reflectance is a flat surface's at normal incidence, and the colour is that of its mirror reflection in daylight. They and ε are means over polarisations. The film is free-standing and has that mean ε, and the sunlight is AM1.5G. The sphere is far smaller than the wavelength, and a value for a range is a mean over photon energy.", "The lowest plasmon is taken as the first energy at which ε₁ rises through zero with an ε₂ under 2, or under 5 if that zero is sharp. The strongest peak of energy loss can lie far higher."], "structure": {"cell": {"a": 3.775, "c": 6.115}, "sites": [["Na", "2c", "1/3", "2/3", 0.25]], "relaxed_in": "r²SCAN", "starting_structure": "a calculated one from the Materials Project"}, "values": {"unscreened_plasma_energy_of_free_electrons_eV": 6.1, "polarisation_of_plasmon_and_onset": "none, as they are those of the mean ε", "lowest_plasmon_eV": 5.98, "interband_onset_eV": null, "reflectance_percent": {"450 nm": 95, "550 nm": 96, "633 nm": 96, "650 nm": 96}, "permittivity_at_633_nm": {"ε1": -8.6, "ε2": 0.58}, "interband_ε2": {"0.5 eV": 0.31, "0.75 eV": 0.43, "1 eV": 0.34, "1.25 eV": 0.23, "1.5 eV": 0.14, "2 eV": 0.09, "3 eV": 0.07, "5 eV": 0.04}, "plasmonic_quality_−ε1/ε2_at_633_nm": 15, "colour_CIELAB": {"L*": 98, "a*": 0, "b*": 0, "C*": 0}, "sunlight_absorbed_by_an_opaque_piece_percent": 4, "daylight_through_a_10_nm_film_percent": 81, "width_of_hyperbolic_range_eV": 0.0, "absorption_of_a_small_sphere_in_water_um2_per_um3": {"400 to 700 nm": 194, "700 to 1350 nm": 1.1}, "mean_interband_ε2_from_800_to_2500_nm": 0.3}, "measured": ["Measured on Na (Im-3m): plasma energy 5.7 eV (by fitting optical data).", "Measured on Na (Im-3m): plasma energy 5.91 eV (from optical plasma edge, core polarisation neglected)."], "ground_state": {"method": "r²SCAN", "program": "dft", "energy_above_hull_meV_per_atom": 0, "magnetic_order": "none"}, "notes_on_the_results": {"notes": ["With the transitions between bands, the lowest plasmon lies at 5.98 eV, where the mean ε₁ rises through zero and ε₂, with the free electrons' part, is 0.05.", "Up to 8 eV, the mean ε₂ of the transitions between bands has a local peak of 0.43 at 0.8 eV. It stays under 1 up to 17 eV, the highest energy that is looked at. A clear window, in which it stays under 1 just above the plasmon, is looked for only where the plasmon lies under 5 eV.", "Between 0.5 and 5 eV, a small sphere of it in water absorbs with its most prominent peak at 2.85 eV, where its cross-section for each volume is 1357 μm² per μm³ and ε is −3.5 + 0.21i. The sphere's plasmon needs ε₁ near −3.5 and a small ε₂."]}, "run_times": {"this_property": ["r²SCAN single point with independent-particle optics (2 atoms, 1,008 k-points, 21 empty bands): 62 s on 4 vCPUs (AMD EPYC)."]}}